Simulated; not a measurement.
{"formula": "Ba3SiS5", "space_group": "I4/mcm", "property": "Bader charges", "method": {"name": "r²SCAN+rVV10, with Bader's analysis of the density", "program": "our DFT code", "known_error": "In our tests on over 100 crystals, our DFT code's and VASP's mean charges of an element differed by 0.01 e in the median, and by about 0.3 e at most, in perchlorates, where our DFT code's match a calculation with all the electrons."}, "notes": ["Sites are numbered by element in the order of the structure's list, and are given only where an element's atoms differ by 0.05 e or more.", "A Bader charge is not an oxidation state: in a salt it's usually smaller, and in an alloy it also counts how the atoms share the space.", "Our own script averages the atoms' charges, and gives any maximum of the density on a bond between two like atoms of a non-metal or metalloid to those atoms.", "The remaining notes are on the crystal's structure and ground state.", "The gap in r²SCAN+rVV10 is typically 20 to 30% too narrow, by our tests."], "structure": {"cell": {"a": 8.428, "c": 13.456}, "sites": [["Ba", "4a", 0, 0, 0.25], ["Ba", "8h", 0.1654, 0.6654, 0], ["Si", "4b", 0, 0.5, 0.25], ["S", "4c", 0, 0, 0], ["S", "16l", 0.1409, 0.6409, 0.3453]], "relaxed_in": "r²SCAN+rVV10", "starting_structure": "a calculated one from the Alexandria database"}, "values": {"mean_charges_e": {"Ba": 1.5, "Si": 2.74, "S": -1.45}, "charges_of_unlike_sites_e": {"Ba1": 1.55, "Ba2": 1.47}, "mean_basin_volumes_Å3": {"Ba": 26.2, "Si": 5.3, "S": 31.0}}, "ground_state": {"method": "r²SCAN+rVV10", "program": "our DFT code", "energy_above_hull_meV_per_atom": 21, "magnetic_order": "none"}, "notes_on_the_results": {"notes": ["The remaining notes are on the crystal's structure and ground state.", "The crystal lies 21 meV per atom above another structure of this formula, a measured one (COD 2107161) in space group Pnma."]}, "run_times": {"this_property": ["Our DFT code, r²SCAN+rVV10 single point with Bader charges (18 atoms, 5×5×5 k-mesh): 15 s on 16 vCPUs (AMD EPYC)."]}}